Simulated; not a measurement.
{"formula": "Tl2PbTe2", "space_group": "R-3m", "property": "electric field gradients and quadrupole couplings", "method": {"name": "r²SCAN+rVV10", "program": "dft", "known_error": "In our tests on 74 crystals, 83 quadrupole couplings of various elements lay typically 10% from the measured ones, and within 25% four times in five, though small ones can be far off."}, "notes": ["The gradients are for atoms at rest. Vzz is the tensor's principal value of largest size.", "Spin–orbit coupling is left out, which can move the gradients at and beside Tl, Pb and Te. In our tests it moved some heavy elements' by next to nothing, and Bi's in Bi₂Se₃ by over half.", "We haven't compared a gradient at Tl and Pb with measurement, so the known error doesn't cover it.", "The remaining notes are on the crystal's structure and ground state.", "The ground state's two gaps alone don't show whether spin–orbit coupling has inverted the bands.", "Without spin–orbit coupling, the gap in r²SCAN+rVV10 of a compound of Pb, Bi or Po can be far wider than the real one, as it is in PbTe and Bi₂Te₃.", "With spin–orbit coupling a gap in r²SCAN+rVV10 is usually too narrow, unless the bands are inverted, so it needn't be nearer the real one than the gap without."], "values": {"sites": {"Tl": {"Vzz_1e21_V_per_m2": -0.82, "asymmetry": 0.12}, "Pb": {"Vzz_1e21_V_per_m2": 1.17, "asymmetry": 0.29, "Vzz_axis": "at 50° to its shortest bond (to Te)"}, "Te": {"Vzz_1e21_V_per_m2": -6.2, "asymmetry": 0.02}}}, "structure": {"cell": {"a": 4.679, "c": 27.204}, "sites": [["Tl", "6c", 0, 0, 0.2038], ["Pb", "3a", 0, 0, 0], ["Te", "6c", 0, 0, 0.4]], "relaxed_in": "r²SCAN+rVV10", "starting_structure": "a calculated one from the Alexandria database"}, "ground_state": {"method": "r²SCAN+rVV10", "program": "dft", "energy_above_hull_meV_per_atom": 24, "magnetic_order": "none"}, "notes_on_the_results": {"notes": ["By Löwdin's projections, Pb's p orbital along the axis of Vzz holds 0.57 electrons, and the two across it 0.60 each on average. These counts move charge from anions to cations, so they compare only between sites with like neighbours, and to about 0.03 electron. In our tests an imbalance of under 0.2 electron followed the gradient poorly.", "The remaining notes are on the crystal's structure and ground state.", "The crystal's relaxation began in space group C2/m with 5 atoms in the primitive cell, and ended within 0.03 Å of the higher symmetry of space group R-3m."]}, "run_times": {"this_property": ["r²SCAN+rVV10 single point with electric field gradients (5 atoms, 240 k-points): 17 s on 4 vCPUs (Intel Xeon).", "r²SCAN+rVV10 single point (5 atoms, 240 k-points): 25 s on 4 vCPUs (Intel Xeon).", "Together these used 2.8 vCPU-minutes."]}}